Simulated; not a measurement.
{"formula": "C22H26N4O4", "space_group": "P-1", "property": "orbital make-up of the electronic states", "method": {"name": "r²SCAN+rVV10, with Löwdin's projections of the states", "program": "our DFT code", "known_error": "In our tests on 61 crystals, our DFT code and VASP agreed within 0.05 eV on a centre and 1 point on a share nine times in ten, but another choice of orbitals often changes a share by 10 to 60% of itself, and typically moves a centre by 0.1 eV, or by 0.3 for an early metal's d and 0.7 for a metal's p."}, "notes": ["Our DFT code projects the states on free atoms' orbitals, made orthogonal by Löwdin's method, and our own script averages over energy, so counts and shares are approximate.", "A shell's centre is the mean energy of the middle 80% of its filled states, over all its element's atoms, and its marks are the means around their 10% and 90% points. Its count includes its share of the bonds, so a formally empty shell has one too.", "What a shell has below the lowest energy that is counted, as in the 2s bands of N, O and F, is left out, so its count can be short.", "Energies are from the valence-band top, and states are counted down to −12 eV. A shell may have gaps between its marks, so its centre is a mean and needn't be a level. Weight in a distant band can pull a mark far out, and the centre too.", "The shares of the highest filled and the lowest empty state are means over any states that are degenerate with them. Those within 0.3 eV can differ, since a flatter band nearby can outweigh that state.", "The rest of the states lies in shells that aren't named, such as most elements' outer s, or in no orbital, as between the atoms.", "The remaining notes are on the crystal's structure and ground state.", "In a crystal of molecules, the gap in r²SCAN+rVV10 was typically 35 to 45% narrower than by G₀W₀ in our tests."], "structure": {"cell": {"a": 7.275, "b": 7.93, "c": 9.275, "alpha": 92.73, "beta": 107.23, "gamma": 105.62}, "sites": [["C", "2i", 0.0433, 0.3546, 0.4452], ["C", "2i", 0.0342, 0.5387, 0.6562], ["C", "2i", 0.0435, 0.2218, 0.0323], ["C", "2i", 0.0773, 0.3925, 0.6003], ["C", "2i", 0.0791, 0.5834, 0.8245], ["C", "2i", 0.2816, 0.4458, 0.1868], ["C", "2i", 0.3244, 0.052, 0.5081], ["C", "2i", 0.3365, 0.9839, 0.3559], ["C", "2i", 0.3638, 0.3519, 0.1094], ["C", "2i", 0.4307, 0.0559, 0.789], ["C", "2i", 0.4459, 0.9782, 0.642], ["H", "2i", 0.0732, 0.2395, 0.4012], ["H", "2i", 0.1066, 0.8637, 0.0271], ["H", "2i", 0.1009, 0.4694, 0.8812], ["H", "2i", 0.1355, 0.3069, 0.6782], ["H", "2i", 0.1675, 0.0177, 0.5053], ["H", "2i", 0.2166, 0.6932, 0.8738], ["H", "2i", 0.2396, 0.0891, 0.8873], ["H", "2i", 0.2532, 0.0434, 0.2645], ["H", "2i", 0.263, 0.8408, 0.3301], ["H", "2i", 0.3466, 0.5636, 0.269], ["H", "2i", 0.3833, 0.1971, 0.5281], ["H", "2i", 0.3745, 0.8347, 0.6268], ["H", "2i", 0.5185, 0.3764, 0.1141], ["O", "2i", 0.2437, 0.0166, 0.7923], ["O", "2i", 0.4247, 0.8492, 0.1084], ["N", "2i", 0.0779, 0.3611, 0.1365], ["N", "2i", 0.214, 0.2124, 0.0134]], "relaxed_in": "r²SCAN+rVV10", "starting_structure": "a measured one from the Crystallography Open Database"}, "values": {"filled_shells": {"C 2p": {"electrons_per_atom": 2.8, "centre_eV": -4.65, "lower_mark_eV": -9.1, "upper_mark_eV": -0.8}, "H 1s": {"electrons_per_atom": 0.7, "centre_eV": -5.43, "lower_mark_eV": -9.6, "upper_mark_eV": -2.2}, "O 2p": {"electrons_per_atom": 4.7, "centre_eV": -3.41, "lower_mark_eV": -7.8, "upper_mark_eV": -0.4}, "N 2p": {"electrons_per_atom": 3.4, "centre_eV": -4.55, "lower_mark_eV": -9.8, "upper_mark_eV": -1.2}}, "shares_within_0.3_eV_of_the_valence_band_top_percent": {"C 2p": 82, "O 2p": 11, "N 2p": 5, "H 1s": 1, "the rest": 1}, "shares_within_0.3_eV_of_the_conduction_band_bottom_percent": {"C 2p": 87, "H 1s": 3, "N 2p": 1, "the rest": 8}, "shares_of_the_highest_filled_state_percent": {"C 2p": 88, "N 2p": 6, "O 2p": 5, "the rest": 1}, "shares_of_the_lowest_empty_state_percent": {"C 2p": 83, "H 1s": 4, "N 2p": 2, "the rest": 10}}, "ground_state": {"method": "r²SCAN+rVV10", "program": "our DFT code", "energy_above_hull_meV_per_atom": 156, "magnetic_order": "none"}, "notes_on_the_results": {"notes": ["The remaining notes are on the crystal's structure and ground state.", "Its volume ends 8% smaller than in the measured structure from which it began. The calculation leaves out thermal and zero-point expansion."]}, "run_times": {"this_property": ["Our DFT code, r²SCAN+rVV10 single point with density of states (56 atoms, 48 k-points, 504-point k-mesh for the density of states): 2.0 min on 16 vCPUs (AMD EPYC)."]}}